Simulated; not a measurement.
{"formula": "NaVCl3", "space_group": "C2/c", "property": "Bader charges", "method": {"name": "r²SCAN+U (U = 1 eV on V), with Bader's analysis of the density", "program": "our DFT code", "known_error": "In our tests on over 100 crystals, our DFT code's and VASP's mean charges of an element differed by 0.01 e in the median, and by about 0.3 e at most, in perchlorates, where our DFT code's match a calculation with all the electrons."}, "notes": ["A Bader charge is not an oxidation state: in a salt it's usually smaller, and in an alloy it also counts how the atoms share the space.", "Our own script averages the atoms' charges, and gives any maximum of the density on a bond between two like atoms of a non-metal or metalloid to those atoms.", "The remaining notes are on the crystal's structure and ground state.", "In our tests on five chlorides and bromides, the gap in r²SCAN with a U was up to 1.5 eV too narrow.", "r²SCAN+U can choose the wrong magnetic order, or give one to a crystal that really has none."], "structure": {"cell": {"a": 13.153, "b": 11.011, "c": 6.483, "beta": 99.91}, "sites": [["Na", "4e", 0, 0.1088, 0.25], ["Na", "4e", 0, 0.7113, 0.25], ["V", "8f", 0.2452, 0.0816, 0.9998], ["Cl", "8f", 0.1287, 0.0729, 0.64], ["Cl", "8f", 0.1398, 0.2537, 0.1055], ["Cl", "8f", 0.1516, 0.4249, 0.6428]], "relaxed_in": "r²SCAN+U (U = 1 eV on V)", "starting_structure": "a calculated one from the Alexandria database"}, "values": {"mean_charges_e": {"Na": 0.89, "V": 1.45, "Cl": -0.78}, "mean_basin_volumes_Å3": {"Na": 9.3, "V": 11.6, "Cl": 31.0}}, "ground_state": {"method": "r²SCAN+U", "program": "our DFT code", "energy_above_hull_meV_per_atom": 37, "magnetic_order": "antiferromagnetic"}, "notes_on_the_results": {"notes": ["The remaining notes are on the crystal's structure and ground state.", "Another structure of this formula, one built by analogy in space group R-3, lies 19 meV per atom below the crystal."]}, "run_times": {"this_property": ["Our DFT code, r²SCAN+U single point with Bader charges (20 atoms, 90 k-points, spin-polarised): 66 s on 16 vCPUs (Intel Xeon)."]}}